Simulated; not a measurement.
{"series": "Pd adatoms at steps of Al", "what_changes": "the step", "about": "These values are gathered from the members' own records, and the series may have further members that aren't given here. A pair of members is compared in the methods that have both. The methods disagree on it if two put it in opposite orders, each by more than any stated margin, and it's otherwise too close to tell if one is within that margin. Signs are counted likewise. A percentage is null where the mean size is within the margin. Agreement between methods doesn't show that they're right.", "quantities": [{"quantity": "barrier for hopping along the step's foot, in eV", "methods_and_checks": ["Plane-wave PAW in the DFT code. Sites and paths were searched on a learned potential that was corrected to each member's first method, and were converged in every semilocal one, while any hybrid's values are single points. The steps lie only four to six rows apart, and wider terraces weren't tried. That, the slab's thinness and its k-mesh can each move a small value by a large part of itself. A barrier for hopping is the highest saddle on the lowest route that was found from the adatom's lowest site to a copy of it, less that site's energy. Against 5 measured barriers along steps, r²SCAN+rVV10's median error is 35% (0.27 eV), and against 10 measured Ehrlich–Schwoebel barriers it is 0.15 eV (120% of their mean size), with 0.68 eV the worst. PBEsol's are 39% and 136%, and RPBE's 30% and 98%. Always guessing the median measured value would err by 18% and 0.05 eV (44%), so both miss our marks. It was noticed afterwards that one measured descent probably counts from a trap at the step's brink. Counted so, r²SCAN+rVV10's median error falls to 0.10 eV (85%), which still misses. Real steps have kinks, at which descent can be easier."], "members": [{"member": "a B step (with a triangular microfacet) of Al(111)", "note": "Its own record lists a doubt, and the adatom is only metastable on the surface.", "r²SCAN+rVV10": 0.621, "PBEsol": 0.595, "RPBE": 0.535}, {"member": "a close-packed step of Al(100)", "r²SCAN+rVV10": 0.639, "PBEsol": 0.616, "RPBE": 0.54}, {"member": "an A step (with a square microfacet) of Al(111)", "note": "Its own record lists a doubt, and the adatom is only metastable on the surface.", "r²SCAN+rVV10": 0.654, "PBEsol": 0.62, "RPBE": 0.549}], "agreement": {"margin": 0.02, "all methods": {"on_each_member's_sign": {"agree": 3, "disagree": 0}, "on_each_pair's_order": {"agree": 0, "disagree": 0, "too_close_to_tell": 3}}, "PBEsol against r²SCAN+rVV10": {"on_each_member's_sign": {"agree": 3, "disagree": 0}, "on_each_pair's_order": {"agree": 1, "disagree": 0, "too_close_to_tell": 2}, "mean_difference": -0.0277, "mean_absolute_difference_as_percent_of_the_mean_size": 4.3, "mean_absolute_difference_in_changes_between_members_as_percent_of_their_mean_size": 33.3}, "RPBE against r²SCAN+rVV10": {"on_each_member's_sign": {"agree": 3, "disagree": 0}, "on_each_pair's_order": {"agree": 0, "disagree": 0, "too_close_to_tell": 3}, "mean_difference": -0.0967, "mean_absolute_difference_as_percent_of_the_mean_size": 15.2, "mean_absolute_difference_in_changes_between_members_as_percent_of_their_mean_size": 57.6}}}, {"quantity": "energy at the step's foot, from the terrace, in eV", "methods_and_checks": ["Plane-wave PAW in the DFT code. Sites and paths were searched on a learned potential that was corrected to each member's first method, and were converged in every semilocal one, while any hybrid's values are single points. The steps lie only four to six rows apart, and wider terraces weren't tried. That, the slab's thinness and its k-mesh can each move a small value by a large part of itself. It is negative where the step's foot binds the adatom more strongly than the terrace does. It wasn't checked against measurements."], "members": [{"member": "a B step (with a triangular microfacet) of Al(111)", "note": "Its own record lists a doubt, and the adatom is only metastable on the surface.", "r²SCAN+rVV10": -0.96, "PBEsol": -0.962, "RPBE": -0.75}, {"member": "a close-packed step of Al(100)", "r²SCAN+rVV10": -0.307, "PBEsol": -0.254, "RPBE": -0.209}, {"member": "an A step (with a square microfacet) of Al(111)", "note": "Its own record lists a doubt, and the adatom is only metastable on the surface.", "r²SCAN+rVV10": -1.026, "PBEsol": -1.005, "RPBE": -0.772}], "agreement": {"margin": 0.02, "all methods": {"on_each_member's_sign": {"agree": 3, "disagree": 0}, "on_each_pair's_order": {"agree": 3, "disagree": 0}}, "PBEsol against r²SCAN+rVV10": {"on_each_member's_sign": {"agree": 3, "disagree": 0}, "on_each_pair's_order": {"agree": 3, "disagree": 0}, "mean_difference": 0.024, "mean_absolute_difference_as_percent_of_the_mean_size": 3.3, "mean_absolute_difference_in_changes_between_members_as_percent_of_their_mean_size": 7.6}, "RPBE against r²SCAN+rVV10": {"on_each_member's_sign": {"agree": 3, "disagree": 0}, "on_each_pair's_order": {"agree": 3, "disagree": 0}, "mean_difference": 0.187, "mean_absolute_difference_as_percent_of_the_mean_size": 24.5, "mean_absolute_difference_in_changes_between_members_as_percent_of_their_mean_size": 21.7}}}, {"quantity": "adsorption energy at the step's foot, in eV", "methods_and_checks": ["Plane-wave PAW in the DFT code. Sites and paths were searched on a learned potential that was corrected to each member's first method, and were converged in every semilocal one, while any hybrid's values are single points. The steps lie only four to six rows apart, and wider terraces weren't tried. That, the slab's thinness and its k-mesh can each move a small value by a large part of itself. An adsorption energy is from the clean slab and the free atom, and is negative where the atom binds. Against 26 measured adsorption energies of metal atoms, nearly all on metals, r²SCAN+rVV10's median error is 26% (0.53 eV; always guessing the measured median gives 15%), and it binds too strongly in 21. That misses our mark of 10%."], "members": [{"member": "a B step (with a triangular microfacet) of Al(111)", "note": "Its own record lists a doubt, and the adatom is only metastable on the surface.", "r²SCAN+rVV10": -5.527, "PBEsol": -5.652, "RPBE": -4.435}, {"member": "a close-packed step of Al(100)", "r²SCAN+rVV10": -5.575, "PBEsol": -5.643, "RPBE": -4.452}, {"member": "an A step (with a square microfacet) of Al(111)", "note": "Its own record lists a doubt, and the adatom is only metastable on the surface.", "r²SCAN+rVV10": -5.6, "PBEsol": -5.668, "RPBE": -4.457}], "agreement": {"margin": 0.02, "all methods": {"on_each_member's_sign": {"agree": 3, "disagree": 0}, "on_each_pair's_order": {"agree": 0, "disagree": 0, "too_close_to_tell": 3}}, "PBEsol against r²SCAN+rVV10": {"on_each_member's_sign": {"agree": 3, "disagree": 0}, "on_each_pair's_order": {"agree": 1, "disagree": 0, "too_close_to_tell": 2}, "mean_difference": -0.087, "mean_absolute_difference_as_percent_of_the_mean_size": 1.6, "mean_absolute_difference_in_changes_between_members_as_percent_of_their_mean_size": 78.1}, "RPBE against r²SCAN+rVV10": {"on_each_member's_sign": {"agree": 3, "disagree": 0}, "on_each_pair's_order": {"agree": 1, "disagree": 0, "too_close_to_tell": 2}, "mean_difference": 1.12, "mean_absolute_difference_as_percent_of_the_mean_size": 20.1, "mean_absolute_difference_in_changes_between_members_as_percent_of_their_mean_size": 69.9}}}]}